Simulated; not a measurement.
{"formula": "V10Ga6N", "space_group": "P-31m", "property": "magnetic ordering temperature, exchange couplings and magnons", "method": {"name": "r²SCAN linear response, with a classical Monte Carlo", "program": "The DFT code and UppASD 6.0.2"}, "notes": ["The spins are turned slightly, with all the electrons free to relax, and the energy is mapped on E = −Σ J e·e over pairs of unit vectors, so a positive J favours parallel spins.", "The response is on a k-mesh of 490 points, with 182 empty bands and a smearing of 0.1 eV.", "The Curie–Weiss temperature is much rougher than an ordering temperature, and can have the wrong sign where couplings compete.", "A coupling's neighbours are the number of such pairs that an atom of its first site has, on average.", "An element's sites are numbered as they come in the structure.", "The remaining notes are on the crystal's structure and ground state.", "r²SCAN can give a metal moments that are too large, or that the real one lacks, and can choose the wrong order."], "caution": "Some of these results are doubtful; see the notes after them.", "structure": {"cell": {"a": 7.305, "c": 4.856}, "sites": [["V", "2c", "1/3", "2/3", 0], ["V", "2d", "1/3", "2/3", 0.5], ["V", "6k", 0.2265, 0, 0.2457], ["Ga", "6k", 0.4035, 0, 0.745], ["N", "1a", 0, 0, 0]], "relaxed_in": "r²SCAN", "starting_structure": "a calculated one from the Alexandria database"}, "values": {"curie_temperature_K": 291, "mean_field_temperature_K": 506, "curie_weiss_temperature_K": -136, "model_keeps_the_order": true, "magnon_bandwidth_meV": 508, "mean_spins_within_spheres_μB": {"V1": 0.79, "V2": 0.88}, "chief_couplings": [{"pair": "V1–V2", "distance_Å": 2.43, "neighbours": 2, "spins": "opposed", "J_meV": -39.3}, {"pair": "V1–V1", "distance_Å": 4.22, "neighbours": 3, "spins": "parallel", "J_meV": 11.0}, {"pair": "V1–V1", "distance_Å": 4.86, "neighbours": 2, "spins": "parallel", "J_meV": 9.7}, {"pair": "V1–V1", "distance_Å": 6.43, "neighbours": 6, "spins": "parallel", "J_meV": -2.3}, {"pair": "V2–V2", "distance_Å": 4.22, "neighbours": 3, "spins": "parallel", "J_meV": 17.1}, {"pair": "V2–V2", "distance_Å": 4.86, "neighbours": 2, "spins": "parallel", "J_meV": 10.8}]}, "ground_state": {"method": "r²SCAN", "program": "dft", "energy_above_hull_meV_per_atom": 0, "magnetic_order": "ferrimagnetic"}, "notes_on_the_results": {"notes": ["In this calculation it is a metal.", "All of one atom's couplings add up to: V1 +110, V2 +147 meV. In such a sum each counts as positive where it favours this order. The model fades them out between 7 and 14 Å, and each sum is of the faded ones, though the chief couplings are given whole. In the model, parallel spins lie 83 meV per spin above this order, with the structure held.", "In the model this order is stable against every small turn, so no spiral, canting or other order lies lower.", "Moments this small change their size as they turn, which the model leaves out, so the temperatures may be wrong by a factor of two or more. In a ferrimagnet the Curie–Weiss temperature describes only the susceptibility far above the transition, and says little about the transition itself.", "The magnons are from linear spin-wave theory without anisotropy, and the long waves' energy doesn't go as the square of their wavevector, so no stiffness is given for them. The higher magnons would be broadened by the electrons' spin flips. The model holds these small moments at a fixed size, so its magnons may be far off."]}, "run_times": {"this_property": ["r²SCAN single point (17 atoms, 81 k-points, spin-polarised, light settings): 16 s on 4 vCPUs (AMD EPYC).", "r²SCAN single point with exchange couplings (17 atoms, 490 k-points, spin-polarised): 95 min on 16 vCPUs (AMD EPYC).", "UppASD, classical Heisenberg Monte Carlo temperature scan with the model's ground state and spin waves (4 spins and 392 couplings per cell, supercells of some thousands of spins): 36 s on 16 vCPUs (AMD EPYC).", "Together these used 26 vCPU-hours."]}}